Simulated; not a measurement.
{"formula": "Zn7P10", "space_group": "Fdd2", "property": "point defect", "of": {"defect": "Si on P's site", "site": ["P", "16b", 0.0497, 0.3696, 0.5967]}, "method": {"name": "HSE06 supercell at one k-point, with the atoms held where r²SCAN left them after a search in PBEsol, and corrected for its size", "program": "VASP 6.6.1, with our DFT code for the band gap and the permittivities, and pydefect 0.10.1 for the correction"}, "notes": ["Charges from +1 to −1 were calculated, in a supercell of 102 atoms whose images lie 12.6 Å apart. There, at one mean-value k-point, away from Γ, VASP relaxed eleven defect structures with PBEsol, and then, with r²SCAN, the best at each charge that the defect held. A relaxation stops, often at its first step in the second functional, once it is predicted to gain under 4 meV more in the first or 8 meV in the second, and that gain is counted. One that runs out of steps may have up to 50 meV left. The size correction (after Kumagai and Oba) uses a static permittivity of 18 to 20 by axis. Of three sites it is on the one that is lowest at a charge of −1, by 0.19 and 0.82 eV in PBEsol. Its other charges were started only there, and on another site its levels may differ. Of the five sites that P has, only three were calculated.", "Only the nearest neighbours are listed, so longer bonds may be left out.", "The remaining notes are on the crystal's structure and ground state.", "The gap in r²SCAN is typically 20 to 30% too narrow, by our tests."], "structure": {"cell": {"a": 21.507, "b": 26.074, "c": 4.36}, "sites": [["Zn", "8a", 0, 0, 0], ["Zn", "16b", 0.0002, 0.2019, 0.4709], ["Zn", "16b", 0.1117, 0.2896, 0.6666], ["Zn", "16b", 0.1204, 0.4226, 0.2698], ["P", "16b", 0.036, 0.1376, 0.821], ["P", "16b", 0.0416, 0.0611, 0.6375], ["P", "16b", 0.0439, 0.4402, 0.8615], ["P", "16b", 0.0497, 0.3696, 0.5967], ["P", "16b", 0.0798, 0.2482, 0.2149]], "relaxed_in": "r²SCAN", "starting_structure": "a calculated one from the Materials Cloud three-dimensional crystals database, as copied in the data set Massive Atomic Diversity"}, "values": {"host_band_gap_eV": 2.12, "stable_charges": [1, -1], "further_charges_may_be_stable": true, "transition_levels": [{"charges": "+1/-1", "above_valence_band_eV": 0.49, "below_conduction_band_eV": 1.63}]}, "ground_state": {"method": "r²SCAN", "program": "our DFT code", "energy_above_hull_meV_per_atom": 71, "magnetic_order": "none"}, "notes_on_the_results": {"notes": ["VASP then ran HSE06 on four of the defect's structures and on the perfect cell, with the atoms held. Those are the states that were stable in r²SCAN or might become so, and the hybrid hasn't tested any other charge. The valence-band top is the perfect cell's highest level, moved by r²SCAN's step from its k-point to the true top, and the gap of 2.1 eV is HSE06's by our DFT code.", "As the Fermi level rises through the gap, the defect's charge goes from +1 to −1. (+1/−1) lies 0.49 eV above the valence-band top and 1.63 eV below the conduction-band bottom. It takes more than one electron at once, but there the charge 0 lies 0.04 eV higher, so near that a negative U isn't shown.", "Counting from the valence-band top, the study from r²SCAN's energies, in the same gap, has (+1/0) at 0.49 eV; (0/−1) at 0.52 eV.", "At a charge of −1, it has 2 P at 2.23 Å and 3 Zn at 2.42 to 2.60 Å, where P had 2 P at 2.18 to 2.21 Å and 3 Zn at 2.49 to 2.70 Å. At a charge of +1, it has 3 P at 2.25 to 2.55 Å and 2 Zn at 2.47 to 2.56 Å, where P had 2 P at 2.18 to 2.21 Å and 3 Zn at 2.49 to 2.70 Å (of which 1 Zn is now 3.87 Å away), and lies 0.9 Å off the site."], "on_the_method": {"known_error": "Only two deep acceptors' levels were checked, which were 0.06 and 0.13 eV deeper than measured."}}, "run_times": {"this_property": ["Our DFT code, r²SCAN single point (34 atoms, 24 k-points): 27 s on 4 vCPUs (AMD EPYC).", "Our DFT code, HSE06 single point with band energies (34 atoms, 24 k-points, bands at 4 k-points): 5.6 min on 32 vCPUs (AMD EPYC).", "Our DFT code, r²SCAN single point with band energies (34 atoms, 40 k-points, bands at 4 k-points): 17 s on 16 vCPUs (AMD EPYC).", "Our DFT code, r²SCAN DFPT Γ-point phonons, permittivity and Born charges with their ground state (34 atoms, 36 k-points, 243-point k-mesh for the density and further k-points of its own for the field's response): 6.6 min on 16 vCPUs (AMD EPYC).", "pydefect, finite-size charge corrections, 33 runs: 2 to 4 s each on 4 vCPUs (AMD EPYC), summing to 84 s.", "Its runs, timed or not, include those on the perfect crystal, and the semilocal search for the defect's structures."]}}